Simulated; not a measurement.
{"material": "amorphous Si₀.₈La₀.₂O₁.₉ on monolayer MoTe₂", "family": "amorphous insulators on monolayer channels", "design": {"channel": "MoTe2", "host": "Si", "guest": "La", "share": 0.2, "nitrogen": 0}, "what": "one periodic stack of amorphous Si₀.₈La₀.₂O₁.₉ and monolayer MoTe₂, with two interfaces", "formula": "La10Mo12H8O99Si40Te24", "method": "A stack is periodic, with one perfect trigonal prismatic sheet of 12 formula units between the two faces of a film of the insulator. The film was melted and quenched alone by the learned potential PET-MAD, with every mass set to 25 u, and four hydrogens on each face, which extra anions balance (two H₂O in an oxide). Restraints kept it within 21 Å, the anions apart, and each hydrogen on an anion near its face. That potential, with D3's dispersion, laid the sheet on the film and set the stack's height. Then r²SCAN+rVV10 relaxed its atoms for up to about eight steps at Γ, and r²SCAN at one other k-point lined up the sheet and the film's middle by the potentials at their atoms. The insulator's edges are medians over 6 cells of the glass alone, which PET-MAD quenched and r²SCAN relaxed. They are from PBE0 with 1/ε∞ of exact exchange, in one snapshot of PET-MAD's zero-point and 300 K vibrations. The sheet is cut from the 2H crystal, as r²SCAN+rVV10 relaxes that. Its edges are the free sheet's in HSE06, each moved as spin–orbit coupling moves r²SCAN's. The code is our DFT code, but for the crystal, the spin–orbit shifts and the glass's ε∞, which are VASP's.", "check_against_measurements": {"summary": "This method failed its check, against 20 barriers for holes by photoemission on MoS₂ and WS₂ of one or more layers. A change of insulator was 1.31 eV off (root mean square), where 0.5 was allowed and predicting no change gives 1.28. The values were 1.0 eV off, and the worst, one each of TiO₂ and ZnO, 2.5 eV. Three changes of channel on silica were 0.95 eV off, against 0.57. Six conduction edges by internal photoemission were from 0.4 eV too low to 1.4 eV too high. These figures are from before hydrogen was tethered to the anions in the melt. The channel's gap, which the barrier for electrons subtracts, is unchecked, as are the density, the permittivity and the bonds.", "properties": {}}, "caveats": ["The barriers rest on the dipoles of the film's faces, which the potential and the assumed amount of hydrogen set, and the standard errors leave that out. The potential feels no long-range field, and nothing keeps a film unpolarised. So a stack's barriers are for the film's middle, between faces whose own can differ by 2 eV. An insulator that is grown on a sheet may meet it quite differently, and its screening of the sheet's gap isn't included.", "A stack has a gap if r²SCAN gives it over 0.3 eV at its one k-point. The others are averaged in, and the mean is unsound if they are the majority.", "By our own rule, a cell is partly crystallised if its cations' strongest Bragg peak is over half a perfect crystal's. Glassy ones have 0.15 to 0.4 of it, and some lie between.", "The hybrid's gaps of these glasses can miss those of real films by about 2 eV either way. Silica's is 9.9 eV against a measured 8.9 (Afanas'ev and Stesmans, 2000).", "The quick quench leaves defects in some films, such as molecules of water, or silicon with under four anions."], "against_photoemission": "This very pair wasn't compared. In the check's SiO₂ on multilayer MoTe₂, the insulator's conduction edge over the channel's valence edge is 0.28 eV below one group's measured value. This design may miss by another amount.", "this_stack": {"electron_barrier_ev": 1.773, "hole_barrier_ev": 5.023, "r2scan_gap_at_one_k_point_ev": 1.531}, "mean_of_all_stacks": {"electron_barrier_ev": 2.299, "hole_barrier_ev": 4.497, "percent_with_a_gap": 100.0}, "partly_crystallised": false, "strongest_bragg_peak_of_the_cations": 0.143, "closest_pair_across_without_hydrogen": {"atoms": "Te–O", "angstrom": 3.08}, "hydrogens_on_no_anion": 0, "oxygens_with_two_or_more_hydrogens": 1, "silicons_with_under_four_anions": 0, "quench_ps": 14.4, "structure_from_learned_potential": {"lattice_angstrom": [[12.271, 0.0, 0.0], [-6.135, 10.627, 0.0], [0.0, 0.0, 28.694]], "sites_fractional": [["Mo", 0.1461, 0.6512, 0.0597], ["Te", 0.8139, 0.3179, 0.9985], ["Te", 0.8122, 0.317, 0.1232], ["Mo", 0.3124, 0.9831, 0.058], ["Te", 0.9782, 0.6492, 0.997], ["Te", 0.9798, 0.6517, 0.1225], ["Mo", 0.1454, 0.1516, 0.0588], ["Te", 0.8118, 0.8204, 0.9981], ["Te", 0.813, 0.8174, 0.1226], ["Mo", 0.3135, 0.4848, 0.0598], ["Te", 0.9777, 0.1512, 0.9971], ["Te", 0.9814, 0.1518, 0.1231], ["Mo", 0.4803, 0.8181, 0.0599], ["Te", 0.1459, 0.4838, 0.9976], ["Te", 0.1471, 0.4856, 0.1226], ["Mo", 0.4797, 0.3181, 0.0592], ["Te", 0.1439, 0.9829, 0.996], ["Te", 0.1446, 0.9826, 0.1197], ["Mo", 0.6466, 0.6511, 0.0601], ["Te", 0.3132, 0.3187, 0.9966], ["Te", 0.3126, 0.3166, 0.1219], ["Mo", 0.8133, 0.9862, 0.0608], ["Te", 0.4809, 0.6515, 0.9972], ["Te", 0.4799, 0.6513, 0.1224], ["Mo", 0.6465, 0.1507, 0.06], ["Te", 0.3133, 0.8156, 0.9965], ["Te", 0.3129, 0.8191, 0.1219], ["Mo", 0.8126, 0.4842, 0.0606], ["Te", 0.4813, 0.1516, 0.9965], ["Te", 0.477, 0.149, 0.1207], ["Mo", 0.9773, 0.8159, 0.0591], ["Te", 0.6476, 0.4849, 0.9974], ["Te", 0.645, 0.4832, 0.1227], ["Mo", 0.9798, 0.3176, 0.0607], ["Te", 0.647, 0.9844, 0.9974], ["Te", 0.6456, 0.9846, 0.123], ["O", 0.8871, 0.1663, 0.6579], ["Si", 0.1608, 0.8983, 0.3845], ["Si", 0.7187, 0.7546, 0.8636], ["O", 0.9812, 0.6278, 0.3954], ["Si", 0.1156, 0.9177, 0.5701], ["Si", 0.2052, 0.494, 0.726], ["O", 0.2011, 0.0318, 0.5328], ["O", 0.3181, 0.3302, 0.7947], ["O", 0.0074, 0.4359, 0.5485], ["Si", 0.2795, 0.7974, 0.5566], ["Si", 0.7836, 0.342, 0.3047], ["Si", 0.5916, 0.2154, 0.6336], ["Si", 0.462, 0.9159, 0.6377], ["O", 0.9664, 0.2613, 0.8526], ["Si", 0.7316, 0.5799, 0.7466], ["Si", 0.5552, 0.1495, 0.275], ["O", 0.751, 0.1978, 0.8061], ["O", 0.2505, 0.7426, 0.2686], ["La", 0.2946, 0.143, 0.7677], ["O", 0.6298, 0.0723, 0.2675], ["Si", 0.6429, 0.5809, 0.6122], ["O", 0.0141, 0.9951, 0.2306], ["Si", 0.7182, 0.9311, 0.3875], ["La", 0.2235, 0.8059, 0.7384], ["O", 0.5176, 0.2135, 0.2302], ["O", 0.7219, 0.8691, 0.8229], ["La", 0.1557, 0.2171, 0.5317], ["Si", 0.6713, 0.8587, 0.6104], ["O", 0.8757, 0.436, 0.4591], ["O", 0.939, 0.6338, 0.8686], ["O", 0.4338, 0.8894, 0.5755], ["O", 0.5729, 0.8512, 0.4027], ["O", 0.0942, 0.0805, 0.785], ["O", 0.3385, 0.8335, 0.6656], ["O", 0.6402, 0.1092, 0.5374], ["O", 0.5802, 0.723, 0.4759], ["O", 0.2253, 0.8504, 0.4229], ["Si", 0.757, 0.0945, 0.2958], ["O", 0.2156, 0.4217, 0.5643], ["O", 0.3535, 0.3071, 0.5818], ["O", 0.1364, 0.5776, 0.7112], ["Si", 0.2422, 0.7516, 0.4567], ["La", 0.89, 0.9153, 0.7653], ["O", 0.8213, 0.4539, 0.3413], ["O", 0.7473, 0.0661, 0.8784], ["O", 0.5909, 0.4952, 0.5652], ["O", 0.5245, 0.9084, 0.8432], ["O", 0.603, 0.9868, 0.76], ["O", 0.0522, 0.164, 0.6039], ["O", 0.7205, 0.9962, 0.3381], ["O", 0.6568, 0.8234, 0.8994], ["O", 0.9722, 0.8354, 0.5568], ["La", 0.0851, 0.264, 0.7919], ["La", 0.258, 0.365, 0.6444], ["Si", 0.1291, 0.974, 0.2476], ["Si", 0.8198, 0.2093, 0.8562], ["O", 0.2395, 0.6524, 0.5584], ["O", 0.6315, 0.2582, 0.3125], ["O", 0.9625, 0.8058, 0.6747], ["O", 0.9156, 0.9287, 0.3119], ["O", 0.0046, 0.6268, 0.6491], ["Si", 0.4887, 0.339, 0.5607], ["O", 0.1884, 0.8368, 0.5813], ["Si", 0.188, 0.1556, 0.4076], ["Si", 0.1447, 0.5015, 0.5703], ["O", 0.5266, 0.908, 0.4858], ["O", 0.8147, 0.5707, 0.7041], ["O", 0.6371, 0.7113, 0.6083], ["O", 0.2328, 0.0475, 0.4005], ["Si", 0.045, 0.5252, 0.6649], ["Si", 0.0786, 0.9528, 0.6714], ["O", 0.737, 0.2497, 0.6274], ["Si", 0.8901, 0.8319, 0.3546], ["O", 0.259, 0.058, 0.2181], ["O", 0.5774, 0.885, 0.6427], ["La", 0.8454, 0.2882, 0.5089], ["O", 0.7195, 0.7029, 0.7441], ["O", 0.3525, 0.7202, 0.444], ["O", 0.3792, 0.7758, 0.7708], ["La", 0.4344, 0.5346, 0.7756], ["O", 0.5093, 0.0647, 0.6403], ["O", 0.856, 0.7803, 0.836], ["O", 0.7823, 0.84, 0.3848], ["Si", 0.3748, 0.1534, 0.2518], ["O", 0.7405, 0.1938, 0.7157], ["O", 0.8208, 0.3899, 0.2516], ["Si", 0.657, 0.9231, 0.8609], ["O", 0.8937, 0.661, 0.4736], ["Si", 0.522, 0.3779, 0.692], ["Si", 0.1434, 0.7659, 0.2907], ["O", 0.5875, 0.4536, 0.7409], ["Si", 0.5093, 0.7876, 0.4535], ["O", 0.0209, 0.6357, 0.3047], ["Si", 0.4715, 0.9156, 0.7903], ["O", 0.8487, 0.689, 0.3365], ["O", 0.3869, 0.9857, 0.784], ["O", 0.7379, 0.6753, 0.9079], ["O", 0.7902, 0.6225, 0.6192], ["Si", 0.825, 0.2504, 0.6701], ["O", 0.0786, 0.1799, 0.2908], ["O", 0.8021, 0.0424, 0.4248], ["O", 0.34, 0.5378, 0.7008], ["O", 0.0158, 0.8681, 0.385], ["O", 0.1187, 0.3478, 0.7098], ["O", 0.0395, 0.109, 0.409], ["O", 0.5795, 0.2886, 0.6791], ["O", 0.9237, 0.3961, 0.6787], ["La", 0.8046, 0.7646, 0.5038], ["O", 0.181, 0.9773, 0.7105], ["O", 0.406, 0.0688, 0.2899], ["O", 0.5899, 0.6241, 0.8409], ["O", 0.2541, 0.2131, 0.4565], ["O", 0.1934, 0.8554, 0.3361], ["O", 0.9771, 0.2038, 0.4834], ["O", 0.816, 0.6126, 0.2337], ["O", 0.475, 0.2828, 0.509], ["O", 0.0928, 0.8293, 0.2514], ["O", 0.9257, 0.9689, 0.483], ["O", 0.0043, 0.0335, 0.6817], ["O", 0.2246, 0.4965, 0.7814], ["La", 0.3557, 0.0929, 0.4804], ["O", 0.7922, 0.5646, 0.7948], ["Si", 0.935, 0.0798, 0.4511], ["O", 0.2911, 0.8453, 0.5031], ["O", 0.5528, 0.4908, 0.6539], ["O", 0.1053, 0.634, 0.4667], ["Si", 0.575, 0.9618, 0.5369], ["O", 0.8453, 0.0656, 0.2611], ["Si", 0.8929, 0.6581, 0.6608], ["Si", 0.9415, 0.0791, 0.6398], ["Si", 0.2091, 0.1864, 0.3074], ["O", 0.2434, 0.2377, 0.3598], ["Si", 0.7398, 0.1132, 0.7607], ["Si", 0.9164, 0.6021, 0.3454], ["O", 0.8578, 0.0888, 0.7607], ["O", 0.5506, 0.2688, 0.5903], ["O", 0.794, 0.3064, 0.8875], ["O", 0.8313, 0.2403, 0.3134], ["Si", 0.9125, 0.6866, 0.8199], ["O", 0.1362, 0.9899, 0.6202], ["O", 0.3353, 0.2521, 0.2743], ["O", 0.8181, 0.9457, 0.6238], ["O", 0.1317, 0.5042, 0.6279], ["Si", 0.96, 0.0427, 0.2743], ["O", 0.0261, 0.7645, 0.7847], ["O", 0.1676, 0.037, 0.3002], ["O", 0.3726, 0.2973, 0.6987], ["Si", 0.9561, 0.5855, 0.451], ["O", 0.6542, 0.899, 0.5581], ["H", 0.3334, 0.8155, 0.2677], ["H", 0.9034, 0.6769, 0.2307], ["H", 0.79, 0.6345, 0.2622], ["H", 0.8149, 0.4638, 0.2426], ["H", 0.5748, 0.5599, 0.8636], ["H", 0.917, 0.5465, 0.8694], ["H", 0.7086, 0.2893, 0.8871], ["H", 0.8052, 0.6571, 0.903]]}, "structure_after_r2scan": {"lattice_angstrom": [[12.271, 0.0, 0.0], [-6.135, 10.627, 0.0], [0.0, 0.0, 28.694]], "sites_fractional": [["Mo", 0.1134, 0.6133, 0.0623], ["Te", 0.78, 0.2796, 0.0013], ["Te", 0.7794, 0.2792, 0.1261], ["Mo", 0.2795, 0.9454, 0.0612], ["Te", 0.9448, 0.6115, 0.9999], ["Te", 0.9472, 0.6129, 0.1253], ["Mo", 0.1125, 0.1136, 0.0625], ["Te", 0.7799, 0.7834, 0.0012], ["Te", 0.7799, 0.7803, 0.1259], ["Mo", 0.2802, 0.4474, 0.0626], ["Te", 0.9457, 0.1138, 0.0001], ["Te", 0.9481, 0.1152, 0.126], ["Mo", 0.4467, 0.7799, 0.0626], ["Te", 0.113, 0.4462, 0.9998], ["Te", 0.1143, 0.4481, 0.1255], ["Mo", 0.4467, 0.2803, 0.0624], ["Te", 0.1109, 0.9456, 0.9994], ["Te", 0.1118, 0.944, 0.1233], ["Mo", 0.6134, 0.6139, 0.0629], ["Te", 0.2797, 0.2803, 0.9999], ["Te", 0.28, 0.2801, 0.1251], ["Mo", 0.7804, 0.9488, 0.0638], ["Te", 0.4474, 0.6137, 0.9997], ["Te", 0.4466, 0.6136, 0.1254], ["Mo", 0.6132, 0.1126, 0.063], ["Te", 0.2802, 0.7787, 0.9992], ["Te", 0.2798, 0.7807, 0.1248], ["Mo", 0.7791, 0.4461, 0.0633], ["Te", 0.4481, 0.1141, 0.9994], ["Te", 0.4449, 0.1112, 0.1237], ["Mo", 0.9445, 0.778, 0.0625], ["Te", 0.614, 0.4475, 0.0001], ["Te", 0.6123, 0.4463, 0.1257], ["Mo", 0.9474, 0.2807, 0.0632], ["Te", 0.6139, 0.9472, 0.0003], ["Te", 0.6121, 0.9463, 0.1261], ["O", 0.8976, 0.1799, 0.6552], ["Si", 0.1669, 0.9038, 0.3837], ["Si", 0.7351, 0.7587, 0.8627], ["O", 0.9886, 0.636, 0.3959], ["Si", 0.1297, 0.9335, 0.5706], ["Si", 0.2036, 0.5049, 0.7239], ["O", 0.2137, 0.045, 0.5326], ["O", 0.326, 0.3565, 0.7904], ["O", 0.0165, 0.4491, 0.5463], ["Si", 0.2889, 0.8095, 0.5565], ["Si", 0.7887, 0.3464, 0.3062], ["Si", 0.5977, 0.2294, 0.6337], ["Si", 0.4698, 0.9309, 0.6379], ["O", 0.9702, 0.2721, 0.8522], ["Si", 0.7387, 0.5963, 0.744], ["Si", 0.5602, 0.1562, 0.2753], ["O", 0.7524, 0.1941, 0.8066], ["O", 0.25, 0.737, 0.2695], ["La", 0.3077, 0.1741, 0.7676], ["O", 0.6352, 0.0791, 0.2682], ["Si", 0.6465, 0.5953, 0.6101], ["O", 0.0163, 0.9966, 0.231], ["Si", 0.7243, 0.9364, 0.3879], ["La", 0.2368, 0.8185, 0.7394], ["O", 0.5245, 0.2214, 0.2306], ["O", 0.7448, 0.8826, 0.8238], ["La", 0.1703, 0.2324, 0.5301], ["Si", 0.679, 0.8739, 0.6104], ["O", 0.8831, 0.4444, 0.458], ["O", 0.9554, 0.6354, 0.8626], ["O", 0.443, 0.9033, 0.5753], ["O", 0.5799, 0.8571, 0.4041], ["O", 0.1105, 0.102, 0.7858], ["O", 0.3468, 0.8451, 0.6657], ["O", 0.6433, 0.1238, 0.5349], ["O", 0.5896, 0.7339, 0.4784], ["O", 0.233, 0.858, 0.4225], ["Si", 0.7615, 0.0992, 0.2962], ["O", 0.223, 0.4336, 0.5643], ["O", 0.3598, 0.3192, 0.582], ["O", 0.1363, 0.59, 0.7088], ["Si", 0.2507, 0.7611, 0.4568], ["La", 0.9086, 0.9292, 0.7661], ["O", 0.8272, 0.4584, 0.3431], ["O", 0.7564, 0.0724, 0.8808], ["O", 0.5946, 0.5079, 0.5635], ["O", 0.5415, 0.9059, 0.8426], ["O", 0.6206, 0.9844, 0.7581], ["O", 0.0577, 0.17, 0.6009], ["O", 0.7239, 0.0003, 0.3387], ["O", 0.6756, 0.8265, 0.8994], ["O", 0.9853, 0.8515, 0.5583], ["La", 0.0943, 0.2834, 0.7931], ["La", 0.2603, 0.3742, 0.6444], ["Si", 0.1339, 0.9784, 0.2467], ["Si", 0.8227, 0.2137, 0.8572], ["O", 0.2495, 0.6645, 0.5584], ["O", 0.6365, 0.263, 0.3137], ["O", 0.9744, 0.8198, 0.672], ["O", 0.92, 0.9335, 0.3124], ["O", 0.0032, 0.6333, 0.6441], ["Si", 0.4943, 0.3511, 0.5604], ["O", 0.1983, 0.8487, 0.5812], ["Si", 0.1929, 0.1609, 0.4059], ["Si", 0.1519, 0.5134, 0.5697], ["O", 0.5346, 0.918, 0.4862], ["O", 0.8179, 0.5852, 0.7002], ["O", 0.639, 0.7249, 0.6062], ["O", 0.2383, 0.0532, 0.3994], ["Si", 0.0445, 0.535, 0.6628], ["Si", 0.0912, 0.9666, 0.671], ["O", 0.7403, 0.2553, 0.6275], ["Si", 0.8956, 0.837, 0.3549], ["O", 0.2641, 0.0634, 0.2177], ["O", 0.5863, 0.9015, 0.6428], ["La", 0.8557, 0.2967, 0.5073], ["O", 0.7343, 0.7236, 0.7421], ["O", 0.3608, 0.7282, 0.4455], ["O", 0.4073, 0.7649, 0.7698], ["La", 0.4415, 0.5786, 0.7743], ["O", 0.5114, 0.0784, 0.6404], ["O", 0.8733, 0.7885, 0.835], ["O", 0.788, 0.8452, 0.3853], ["Si", 0.3802, 0.1598, 0.2509], ["O", 0.7488, 0.1983, 0.7158], ["O", 0.8262, 0.3939, 0.2534], ["Si", 0.6755, 0.9289, 0.8627], ["O", 0.905, 0.6696, 0.4753], ["Si", 0.5298, 0.3951, 0.6907], ["Si", 0.1484, 0.7696, 0.2903], ["O", 0.5928, 0.4732, 0.7391], ["Si", 0.5176, 0.796, 0.455], ["O", 0.0255, 0.641, 0.3056], ["Si", 0.4911, 0.907, 0.7891], ["O", 0.853, 0.6932, 0.3376], ["O", 0.4002, 0.9688, 0.7829], ["O", 0.7458, 0.6668, 0.9036], ["O", 0.7952, 0.6409, 0.6157], ["Si", 0.8306, 0.2584, 0.6698], ["O", 0.0824, 0.1841, 0.2902], ["O", 0.8083, 0.0486, 0.425], ["O", 0.3386, 0.5497, 0.6985], ["O", 0.022, 0.8739, 0.3851], ["O", 0.1192, 0.3584, 0.7086], ["O", 0.0442, 0.1138, 0.4077], ["O", 0.5898, 0.3066, 0.6788], ["O", 0.9248, 0.4059, 0.678], ["La", 0.8173, 0.7746, 0.5058], ["O", 0.1884, 0.9887, 0.712], ["O", 0.4109, 0.0765, 0.29], ["O", 0.6055, 0.6364, 0.8362], ["O", 0.2585, 0.2195, 0.4549], ["O", 0.1996, 0.8603, 0.3357], ["O", 0.9862, 0.2108, 0.4826], ["O", 0.8139, 0.6075, 0.2357], ["O", 0.4774, 0.293, 0.509], ["O", 0.1005, 0.8347, 0.2513], ["O", 0.9342, 0.9761, 0.4824], ["O", 0.0176, 0.0486, 0.6804], ["O", 0.2208, 0.5131, 0.7794], ["La", 0.3656, 0.1036, 0.4783], ["O", 0.8015, 0.5765, 0.7907], ["Si", 0.9424, 0.086, 0.4504], ["O", 0.2994, 0.8563, 0.5028], ["O", 0.5586, 0.5064, 0.6522], ["O", 0.1145, 0.6425, 0.4669], ["Si", 0.5828, 0.9767, 0.5366], ["O", 0.8485, 0.069, 0.2617], ["Si", 0.898, 0.6726, 0.6572], ["Si", 0.9503, 0.0897, 0.6386], ["Si", 0.2136, 0.1913, 0.306], ["O", 0.2482, 0.2433, 0.3585], ["Si", 0.7514, 0.1173, 0.7604], ["Si", 0.9216, 0.6072, 0.3461], ["O", 0.8753, 0.1026, 0.7599], ["O", 0.5593, 0.2847, 0.5903], ["O", 0.7958, 0.312, 0.8865], ["O", 0.8356, 0.244, 0.3152], ["Si", 0.9249, 0.6929, 0.8166], ["O", 0.1549, 0.0069, 0.6207], ["O", 0.3398, 0.2581, 0.2733], ["O", 0.8257, 0.9548, 0.6247], ["O", 0.1325, 0.5128, 0.6267], ["Si", 0.964, 0.0464, 0.2741], ["O", 0.0374, 0.774, 0.7809], ["O", 0.1723, 0.042, 0.2996], ["O", 0.3799, 0.3099, 0.6956], ["Si", 0.9657, 0.5943, 0.4514], ["O", 0.6672, 0.9215, 0.5587], ["H", 0.325, 0.801, 0.2547], ["H", 0.895, 0.671, 0.224], ["H", 0.8005, 0.6442, 0.2634], ["H", 0.8188, 0.4667, 0.2436], ["H", 0.5901, 0.5647, 0.8551], ["H", 0.9246, 0.5463, 0.8647], ["H", 0.7118, 0.2834, 0.8974], ["H", 0.8177, 0.655, 0.9015]]}, "definitions": "The barrier for holes is the channel's valence edge less the insulator's, and that for electrons is the insulator's conduction edge less the channel's. By our own rule, the glass's valence edge passes over one filled level for every 20 anions, which in oxides usually puts it 0.2 to 0.7 eV under the highest, and with nitrogen can put it further. Its conduction edge passes over up to as many empty levels that are spread over fewer than ten atoms.", "run_times": ["r²SCAN and HSE06 on the channel in our DFT code, 2 runs (3 to 12 atoms): 17 to 235 s each on 16 vCPUs (AMD EPYC, Intel Xeon).", "melt, quench and vibrations of the glass with PET-MAD, 6 runs (116 atoms): 2,178 to 2,872 s each on 4 vCPUs (AMD EPYC).", "r²SCAN relaxation of the glass in our DFT code, 6 runs (116 atoms): 149 to 492 s each on 16 vCPUs (AMD EPYC).", "levels of the glass in our DFT code, once with HSE06 and twice with dielectric-dependent PBE0, 6 runs (116 atoms): 288 to 485 s each on 16 vCPUs (AMD EPYC, Intel Xeon).", "melt and quench of the film with PET-MAD, 16 runs (157 atoms): 2,256 to 3,420 s each on 4 vCPUs (AMD EPYC).", "relaxation of the sheet on the film with PET-MAD and D3, 16 runs (193 atoms): 603 to 2,028 s each on 4 vCPUs (AMD EPYC).", "r²SCAN+rVV10 relaxation of the stack in our DFT code, 16 runs (193 atoms): 109 to 345 s each on 16 vCPUs (AMD EPYC, Intel Xeon)."]}